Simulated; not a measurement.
{"property": "adsorption energy", "adsorbate": "PCl3", "adsorbate_name": "phosphorus trichloride", "adsorbate_formula": "Cl3P", "surface": "bare C54-TiSi₂(001)", "series": ["Adsorption of the compounds MCl3 on bare C54-TiSi₂(001), changing the central atom M", "Adsorption of PCl3 on bare silicides and aluminides, changing the compound"], "definition": "The energy of the slab with one adsorbate, less those of the relaxed clean slab and the free adsorbate, so that a negative one means binding. It has no zero-point, thermal or spin–orbit term.", "method": "Plane-wave PAW DFT, with a dipole correction and Gaussian smearing of 0.2 eV, extrapolated to none. r²SCAN+rVV10 relaxed the slabs at a cutoff of 570 eV with a shifted 2×2 mesh, and their energies are single points with a Γ-centred 3×3 mesh. rev-vdW-DF2, vdW-DF2 and optB88-vdW each relaxed the lowest structure and its references again, with no search of its own (so a looser form may be lower in it) and with the slab scaled to its own lattice, at 510 eV (570 for vdW-DF2 and optB88-vdW). The free adsorbate is in a box, at Γ with 0.01 eV of smearing. The DFT code's cutoffs are the middle of a smooth edge, and its single points have its search for lower electronic states. The slab's runs have no spin.", "slab": "The slab was cut from the bulk crystal, with 4 atomic layers. The lowest 2 are held at the bulk's places. Its cell has 32 Ti and 64 Si, and one adsorbate on one side, which is 0.64 per nm².", "search": "The learned potential PET-MAD with D3 and another learned potential proposed poses from 208 starts and 48 further moves. DFT took a few steps in 21 trials, and went on to relax 5. The search was for the whole molecule, and didn't look for its reactions, whose products may lie much lower. Starts were put in contact, so a barrier may lie between the gas and a structure here.", "known_errors": "This sort of face wasn't checked against measurements. On others r²SCAN+rVV10 mostly bound small adsorbates too strongly, with mean errors of 23% for atoms, radicals and CO on bare metals, 31% for other molecules there and 41% on bare conducting compounds. Against the RPA on its own structures, on Cu, Ru, Mo and TiN, r²SCAN+rVV10 bound molecules more strongly by 0.42 eV on average (44%, in 38 cases), and atoms and radicals by 0.45 eV (12%, in 17). rev-vdW-DF2 did so by 21% and 13%. In 70 random cases, two searches that were at least as thorough as this one differed by over 0.05 eV in five (by up to 1.2 eV, or about 50%), and in a sixth only one of them found a minimum with the molecule whole. So a lower structure is missed in a few per cent or more. In 25 cases, 1.3 to 2 times the area moved the energy by 0.02 eV on average (1%), and 0.19 at most. On ten metallic faces two more held layers moved CO's and O's energies by 0.06 eV on average (2%), and by 0.13 at most.", "notes": ["This four-layer slab takes a slight (2×1) distortion, which is calculated and not a measured one.", "The energies here count from a higher, metastable form."], "adsorption_energy_eV": {"r²SCAN+rVV10": -1.36, "rev-vdW-DF2": -1.31, "vdW-DF2": null, "optB88-vdW": -1.39}, "why_null": {"vdW-DF2": "The slab doesn't keep its form in that functional, where atoms of the clean one moved by up to 1.0 Å."}, "agreement": "The 3 functionals agree on the sign. They span 0.08 eV, or 6% of r²SCAN+rVV10's value.", "lower_product_from_another_start": {"about": "So in r²SCAN+rVV10 the whole adsorbate is at best metastable. The barrier to this wasn't calculated and may be high, and other products may lie lower.", "binding": "It is split into P (bonded to the surface's Si and Ti) and 3 × Cl (bonded to the surface's Ti). Within the adsorbate 3 P–Cl bonds opened. Within the slab 1 Si–Si bond opened.", "energy_from_the_same_zero_eV": {"r²SCAN+rVV10": -7.56, "rev-vdW-DF2": -7.13, "vdW-DF2": null, "optB88-vdW": -7.27}, "why_null": {"vdW-DF2": "The slab doesn't keep its form in that functional, where atoms of the clean one moved by up to 1.0 Å."}}, "log10_of_the_desorption_rate_per_s": {"about": "Only an estimate, which takes the binding energy for the barrier. Its prefactor of 1e16 per second is assumed, and could be off by two or three powers of ten. Each 0.1 eV of error in the energy is about another, and r²SCAN+rVV10 mostly binds too strongly, so the true rate is probably higher, and may lie outside the range. A reaction may come first.", "150 °C": {"r²SCAN+rVV10": 0, "range_over_the_functionals": [-1, 0]}, "300 °C": {"r²SCAN+rVV10": 4, "range_over_the_functionals": [4, 4]}}, "in_r²SCAN+rVV10": {"geometry": {"about": "A bond here is a distance within 0.4 Å of the sum of two covalent radii, or 0.3 Å with H.", "binding": "Its P is bonded to 1 Ti of the surface.", "bonds_to_the_surface": {"adsorbate P (which had bonds to 3 Cl) to surface Ti": {"ang": [2.45], "bond_index_ICOBI": [0.53]}}, "height_of_its_lowest_P_over_the_outermost_Si_and_Ti_ang": 2.41, "its_most_changed_bonds_free_and_adsorbed_ang": {"P–Cl": [[2.056, 2.092], [2.055, 2.08], [2.055, 2.07]]}, "angles_free_and_adsorbed_deg": {"at its bonded P": [[100.6, 100.6, 100.7], [97.6, 97.9, 98.1]]}, "largest_move_in_the_slab_but_for_H_ang": {"Si": 0.3}, "shortest_distance_to_its_periodic_images_ang": 9.51}, "parts_of_the_energy_eV": {"straining_the_slab": 0.09, "straining_the_adsorbate": 0.05, "joining_the_two_in_those_shapes": -1.5}, "rVV10's_term_within_the_whole_eV": -0.36, "bader_charges_e": {"net_on_the_adsorbate's_atoms": -0.41, "at_its_closest_bonds_before_and_after": {"adsorbate P (which had bonds to 3 Cl)": [1.64, 1.26], "surface Ti": [1.23, 1.22]}}, "dipole_of_the_free_adsorbate_debye": 0.48, "work_function_clean_and_covered_eV": [3.84, 4.18], "d_band_centre_of_the_clean_site_from_the_fermi_level_eV": {"Ti": 0.97}, "vibrations": {"about": "Harmonic and unscaled. The slab is fixed but for atoms bonded to the adsorbate (unless 6.5 or more times as heavy as their partner), so some modes are partly the slab's. The zero-point change is with all of it fixed. The adsorbed list has only modes with over 12% of their kinetic energy on the adsorbate. Modes against the surface are rough, and those under 100 cm⁻¹ aren't listed.", "free_per_cm": [505, 486, 486, 255, 183, 183], "adsorbed_per_cm": [436, 413, 393, 317, 249, 213, 189, 183, 111, 101], "change_of_zero_point_energy_on_adsorption_eV": 0.01}, "structure": {"about": "In Å, from the slab's nearest atom, with z along the outward normal.", "cell_ang": [[12.547, 0.0, 0.0], [-1.763, 12.492, 0.0], [0.0, 0.0, 27.0]], "adsorbate": ["P -0.02 -0.01 2.45", "Cl -0.44 1.71 3.52", "Cl 1.67 -0.60 3.49", "Cl -1.39 -1.28 3.40"], "nearest_atoms_of_the_slab": ["Ti 0.00 0.00 0.00", "Si 0.90 -2.44 0.06", "Si -1.63 -2.37 -0.01", "Si -2.57 0.78 0.05", "Si -0.85 2.74 0.11", "Si 1.67 2.09 0.05", "Si 2.86 -0.64 0.00", "Ti -4.32 -1.65 0.03", "Ti 3.60 -3.15 0.03", "Si -0.40 1.34 -2.08"]}}, "as_the_other_functionals_relaxed_it": {"rev-vdW-DF2": {"lattice_longer_by_percent": 0.6, "bond_from_its_P_to_Ti_ang": 2.44}, "optB88-vdW": {"lattice_longer_by_percent": 1.0, "bond_from_its_P_to_Ti_ang": 2.45}}, "orbital_levels_from_the_vacuum_eV": {"about": "An empty level within 1.2 eV of the vacuum is left out.", "r²SCAN+rVV10": {"free_adsorbate": {"highest_filled": -7.31, "lowest_empty": -2.1}}}, "runs_below": "They are those on the slab with its adsorbate, and any that ran out of memory. The references' had like inputs, and are left out with their warnings. The first steps were stopped after six on purpose, which the DFT code can call a failure.", "run_times": ["relaxations with a learned potential, and not DFT (100 atoms): 28 s on one shared H100.", "search for poses with the learned potential PET-MAD-S 1.6.0 and D3 (100 atoms): 1,086 s on 16 vCPUs (AMD EPYC).", "r²SCAN+rVV10 first steps from several poses in the DFT code, 6 runs (100 atoms): 570 to 2,557 s each on 8 vCPUs (AMD EPYC, Intel Xeon).", "r²SCAN+rVV10 relaxation, 3 runs (100 atoms): 422 to 1,153 s each on 8 vCPUs (Intel Xeon).", "r²SCAN+rVV10 forces at displaced structures, for vibrations, in the DFT code (100 atoms): 2,797 s on 8 vCPUs (Intel Xeon).", "r²SCAN+rVV10 single point, 2 runs (100 atoms): 155 to 439 s each on 16 vCPUs (AMD EPYC).", "rev-vdW-DF2 relaxation, 2 runs (100 atoms): 170 to 251 s each on 8 vCPUs (AMD EPYC).", "rev-vdW-DF2 single point, 2 runs (100 atoms): 66 to 77 s each on 16 vCPUs (AMD EPYC, Intel Xeon).", "vdW-DF2 relaxation, 2 runs (100 atoms): 474 to 1,222 s each on 8 vCPUs (AMD EPYC, Intel Xeon).", "vdW-DF2 single point, 2 runs (100 atoms): 116 to 129 s each on 16 vCPUs (Intel Xeon).", "optB88-vdW relaxation, 2 runs (100 atoms): 124 to 651 s each on 8 vCPUs (AMD EPYC, Intel Xeon).", "optB88-vdW single point, 2 runs (100 atoms): 77 to 190 s each on 16 vCPUs (AMD EPYC, Intel Xeon)."]}